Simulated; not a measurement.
{"formula": "Mn3Ge", "space_group": "I4/mmm", "property": "Bader charges", "method": {"name": "r²SCAN, with Bader's analysis of the density", "program": "our DFT code", "known_error": "In our tests on over 100 crystals, our DFT code's and VASP's mean charges of an element differed by 0.01 e in the median, and by about 0.3 e at most, in perchlorates, where our DFT code's match a calculation with all the electrons."}, "notes": ["Sites are numbered by element in the order of the structure's list, and are given only where an element's atoms differ by 0.05 e or more.", "A Bader charge is not an oxidation state: in a salt it's usually smaller, and in an alloy it also counts how the atoms share the space.", "Our own script averages the atoms' charges, and gives any maximum of the density on a bond between two like atoms of a non-metal or metalloid to those atoms.", "Electrons between the atoms, as in an electride, count as an atom's unless the density has a maximum there.", "The remaining notes are on the crystal's structure and ground state.", "r²SCAN can give a metal moments that are too large, or that the real one lacks, and can choose the wrong order.", "r²SCAN's large moments on Mn made several metals' volumes over 5% too large in our tests."], "structure": {"cell": {"a": 3.754, "c": 7.288}, "sites": [["Mn", "2a", 0, 0, 0], ["Mn", "4d", 0, 0.5, 0.25], ["Ge", "2b", 0, 0, 0.5]], "relaxed_in": "r²SCAN", "starting_structure": "a calculated one from the Alexandria database"}, "values": {"mean_charges_e": {"Mn": 0.23, "Ge": -0.7}, "charges_of_unlike_sites_e": {"Mn1": 0.37, "Mn2": 0.16}, "mean_basin_volumes_Å3": {"Mn": 11.8, "Ge": 16.1}}, "ground_state": {"method": "r²SCAN", "program": "our DFT code", "energy_above_hull_meV_per_atom": 0, "magnetic_order": "ferrimagnetic"}, "notes_on_the_results": {"notes": ["The remaining notes are on the crystal's structure and ground state.", "The crystal's relaxation began in space group Fm-3m with 4 atoms in the primitive cell, and didn't keep that symmetry."]}, "run_times": {"this_property": ["Our DFT code, r²SCAN single point with Bader charges (4 atoms, 1,600 k-points, spin-polarised): 44 s on 4 vCPUs (Intel Xeon)."]}}